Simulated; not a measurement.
{"formula": "CsSb2Se4", "space_group": "P-1", "property": "orbital make-up of the electronic states", "method": {"name": "r²SCAN+rVV10, with Löwdin's projections of the states", "program": "our DFT code", "known_error": "In our tests on 61 crystals, our DFT code and VASP agreed within 0.05 eV on a centre and 1 point on a share nine times in ten, but another choice of orbitals often changes a share by 10 to 60% of itself, and typically moves a centre by 0.1 eV, or by 0.3 for an early metal's d and 0.7 for a metal's p."}, "notes": ["Our DFT code projects the states on free atoms' orbitals, made orthogonal by Löwdin's method, and our own script averages over energy, so counts and shares are approximate.", "A shell's centre is the mean energy of the middle 80% of its filled states, over all its element's atoms, and its marks are the means around their 10% and 90% points. Its count includes its share of the bonds, so a formally empty shell has one too.", "Energies are from the valence-band top, and states are counted down to −17 eV. A shell may have gaps between its marks, so its centre is a mean and needn't be a level. Weight in a distant band can pull a mark far out, and the centre too.", "The shares of the highest filled and the lowest empty state are means over any states that are degenerate with them. Those within 0.3 eV can differ, since a flatter band nearby can outweigh that state.", "The rest of the states lies in shells that aren't named, such as most elements' outer s, or in no orbital, as between the atoms. Most metals' empty p shells aren't projected on, so their neighbours' counts and shares take in part of that weight.", "The empty d shell of Cs isn't projected on, so the other atoms' shares take in part of that weight.", "These states are calculated without spin–orbit coupling, which would split Cs 5p, Sb 5p and Se 4p.", "The remaining notes are on the crystal's structure and ground state.", "Without spin–orbit coupling, a narrow gap in r²SCAN+rVV10 of a compound of Sb, Te, Hg or Tl can be too wide as well as too narrow."], "values": {"filled_shells": {"Cs 5p": {"electrons_per_atom": 6.0, "centre_eV": -8.31, "lower_mark_eV": -8.6, "upper_mark_eV": -8.0}, "Sb 5s": {"electrons_per_atom": 1.8, "centre_eV": -8.58, "lower_mark_eV": -13.2, "upper_mark_eV": -1.9}, "Sb 5p": {"electrons_per_atom": 2.6, "centre_eV": null, "lower_mark_eV": null, "upper_mark_eV": -1.6}, "Se 4p": {"electrons_per_atom": 4.5, "centre_eV": -2.41, "lower_mark_eV": -5.7, "upper_mark_eV": -0.7}}, "shares_within_0.3_eV_of_the_valence_band_top_percent": {"Se 4p": 79, "Sb 5s": 10, "Sb 5p": 7, "the rest": 3}, "shares_within_0.3_eV_of_the_conduction_band_bottom_percent": {"Se 4p": 46, "Sb 5p": 37, "Sb 5s": 6, "the rest": 12}, "shares_of_the_highest_filled_state_percent": {"Se 4p": 79, "Sb 5s": 11, "Sb 5p": 7, "the rest": 3}, "shares_of_the_lowest_empty_state_percent": {"Se 4p": 44, "Sb 5p": 40, "Sb 5s": 6, "the rest": 10}}, "structure": {"cell": {"a": 6.565, "b": 7.056, "c": 9.86, "alpha": 80.4, "beta": 86.77, "gamma": 74.92}, "sites": [["Cs", "2i", 0.17, 0.1753, 0.0607], ["Sb", "2i", 0.1596, 0.1875, 0.5382], ["Sb", "2i", 0.4309, 0.6005, 0.6669], ["Se", "2i", 0.0858, 0.4845, 0.7097], ["Se", "2i", 0.214, 0.8489, 0.394], ["Se", "2i", 0.3269, 0.9338, 0.7617], ["Se", "2i", 0.3979, 0.5882, 0.0847]], "relaxed_in": "r²SCAN+rVV10", "starting_structure": "a calculated one from the Materials Project"}, "ground_state": {"method": "r²SCAN+rVV10", "program": "our DFT code", "energy_above_hull_meV_per_atom": 0, "magnetic_order": "none"}, "notes_on_the_results": {"notes": ["Part of Sb 5p lies far down, among the s bands, which pull its lower mark down to −10.6 eV, and can pull its centre too, which comes out at −3.91 eV, so neither is given as a value.", "The highest energy at which Cs 5p holds most of the states is −8.03 eV, with no empty range between that and the next filled states."]}, "run_times": {"this_property": ["Our DFT code, r²SCAN+rVV10 single point with density of states (14 atoms, 48 k-points, 486-point k-mesh for the density of states): 71 s on 16 vCPUs (AMD EPYC)."]}}